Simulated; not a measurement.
{"formula": "Sr2MgPt3Ga4", "space_group": "P-4m2", "property": "optical response and colour of a metal", "method": {"name": "r²SCAN", "program": "dft", "known_error": "In our tests on 21 metals, its reflectance near 633 nm missed the measured one by 4 percentage points in the median, but by 19 to 28 in copper, TiN and AuAl₂, and in an earlier test by 38 in VN."}, "notes": ["The spectrum is that of independent particles, without local fields or spin–orbit coupling. The free electrons' damping isn't calculated, but taken as 0.1 eV. The transitions between bands are smeared by 0.1 eV, and their lifetimes, which would smooth peaks and dips, are left out.", "A reflectance is a flat surface's at normal incidence, and the colour is that of its mirror reflection in daylight. They and ε are means over polarisations. The film is free-standing and has that mean ε, and the sunlight is AM1.5G. The sphere is far smaller than the wavelength, and a value for a range is a mean over photon energy.", "The lowest plasmon is taken as the first energy at which ε₁ rises through zero with an ε₂ under 2, or under 5 if that zero is sharp. The strongest peak of energy loss can lie far higher. Over 8 eV ε₁ often grazes zero, so the plasmon can be many eV wide, and another zero could have counted. Its energy hasn't been tested against measurement."], "values": {"unscreened_plasma_energy_of_free_electrons_eV": 4.61, "least_unscreened_plasma_energy_over_polarisations_eV": 3.23, "polarisation_of_plasmon_and_onset": "across c", "lowest_plasmon_eV": 13.19, "interband_onset_eV": null, "reflectance_percent": {"450 nm": 55, "550 nm": 62, "633 nm": 67, "650 nm": 67}, "permittivity_at_633_nm": {"ε1": -11, "ε2": 15}, "interband_ε2": {"0.5 eV": 74, "0.75 eV": 44, "1 eV": 36, "1.25 eV": 23, "1.5 eV": 18, "2 eV": 13, "3 eV": 6.2, "5 eV": 5.1}, "plasmonic_quality_−ε1/ε2_at_633_nm": 0.79, "colour_CIELAB": {"L*": 83, "a*": 1, "b*": 7, "C*": 7}, "sunlight_absorbed_by_an_opaque_piece_percent": 33, "daylight_through_a_10_nm_film_percent": 35, "width_of_hyperbolic_range_eV": 0.0, "absorption_of_a_small_sphere_in_water_um2_per_um3": {"400 to 700 nm": 28, "700 to 1350 nm": 5.4}, "mean_interband_ε2_from_800_to_2500_nm": 35}, "structure": {"cell": {"a": 4.326, "c": 10.893}, "sites": [["Sr", "2g", 0, 0.5, 0.2592], ["Mg", "1a", 0, 0, 0], ["Pt", "1b", 0.5, 0.5, 0], ["Pt", "2g", 0, 0.5, 0.6253], ["Ga", "1c", 0.5, 0.5, 0.5], ["Ga", "1d", 0, 0, 0.5], ["Ga", "2g", 0, 0.5, 0.8584]], "relaxed_in": "r²SCAN", "starting_structure": "a calculated one from the Alexandria database"}, "ground_state": {"method": "r²SCAN", "program": "dft", "energy_above_hull_meV_per_atom": 66, "magnetic_order": "none"}, "notes_on_the_results": {"notes": ["The free electrons' plasma energy is 4.61 eV (5.2 across c and 3.2 along c). The plasmon is given for light polarised across c, where the crystal conducts best. That polarisation's ε₁ first rises through zero at 4.95 eV, but with an ε₂ of 5.1 that is too damped to count as a plasmon. The lowest zero that is sharp, or has little loss, is the plasmon at 13.19 eV.", "For light polarised across c, the ε₂ of the transitions between bands is already over 1 at 0.3 eV, the lowest energy that is looked at, so no onset is given. A clear window, in which it stays under 1 just above the plasmon, is looked for only where the plasmon lies under 5 eV.", "At 633 nm, by axis, ε is −8.8 + 14i across c and −17 + 16i along c. Depending on the polarisation, it reflects 63% across c and 74% along c, a contrast of 10 points by the unrounded values.", "The absorption of a small sphere of it in water has no strong, clear peak between 0.5 and 5 eV, but rises to 77 μm² per μm³ by 5 eV. The sphere's plasmon needs ε₁ near −3.5 and a small ε₂.", "From 7.04 eV to 7.61 eV, ε₁ is negative for one polarisation and positive for another, and that is the widest of several such stretches. But to count as hyperbolic it has to be larger in size than ε₂ in both, and no such range is 0.05 eV wide. Within that stretch it comes nearest at 7.21 eV, where ε is 0.64 + 4.6i across c and −0.63 + 4.2i along c."]}, "run_times": {"this_property": ["r²SCAN single point with independent-particle optics (10 atoms, 294 k-points, 147-point k-mesh for the optics, 157 bands, k·p interpolation between the k-points): 85 s on 4 vCPUs (AMD EPYC)."]}}